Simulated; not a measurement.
{"formula": "Ta2Nb3B6", "space_group": "Cmmm", "property": "orbital make-up of the electronic states", "method": {"name": "r²SCAN, with Löwdin's projections of the states", "program": "our DFT code", "known_error": "In our tests on 61 crystals, our DFT code and VASP agreed within 0.05 eV on a centre and 1 point on a share nine times in ten, but another choice of orbitals often changes a share by 10 to 60% of itself, and typically moves a centre by 0.1 eV, or by 0.3 for an early metal's d and 0.7 for a metal's p."}, "notes": ["Our DFT code projects the states on free atoms' orbitals, made orthogonal by Löwdin's method, and our own script averages over energy, so counts and shares are approximate.", "A shell's centre is the mean energy of the middle 80% of its filled states, over all its element's atoms, and its marks are the means around their 10% and 90% points. Its count includes its share of the bonds, so a formally empty shell has one too.", "Energies are from the Fermi level, and states are counted down to −17 eV. A shell may have gaps between its marks, so its centre is a mean and needn't be a level. Weight in a distant band can pull a mark far out, and the centre too.", "Densities of states are of both spins, and are converged to about 5%, except beside narrow peaks and in dips. Those at the Fermi level are averaged over about 0.1 eV, so beside a steep edge they take in its tail.", "The rest of the states lies in shells that aren't named, such as most elements' outer s, or in no orbital, as between the atoms. Most metals' empty p shells aren't projected on, so their neighbours' counts and shares take in part of that weight.", "These states are calculated without spin–orbit coupling, which would split Ta 5d."], "values": {"filled_shells": {"Ta 5d": {"electrons_per_atom": 3.9, "centre_eV": -3.57, "lower_mark_eV": -7.8, "upper_mark_eV": -1.1}, "Nb 4d": {"electrons_per_atom": 4.1, "centre_eV": -3.64, "lower_mark_eV": -8.2, "upper_mark_eV": -1.1}, "B 2p": {"electrons_per_atom": 2.5, "centre_eV": -5.16, "lower_mark_eV": -9.5, "upper_mark_eV": -2.6}}, "states_at_the_fermi_level_per_eV_per_atom": 0.26, "mean_states_per_eV_per_atom_in_ranges_from_the_fermi_level": {"−1.5 to 0 eV": 0.2, "−0.3 to 0 eV": 0.23, "0 to 0.3 eV": 0.29, "0 to 1.5 eV": 0.34}, "shares_at_the_fermi_level_percent": {"Nb 4d": 56, "Ta 5d": 27, "B 2p": 14, "the rest": 3}, "states_at_the_fermi_level_per_eV_per_atom_of_its_element": {"Ta 5d": 0.38, "Nb 4d": 0.53, "B 2p": 0.063}}, "structure": {"cell": {"a": 3.148, "b": 22.737, "c": 3.301}, "sites": [["Ta", "4i", 0, 0.3857, 0], ["Nb", "2a", 0, 0, 0], ["Nb", "4j", 0, 0.1943, 0.5], ["B", "4i", 0, 0.2729, 0], ["B", "4j", 0, 0.0823, 0.5], ["B", "4j", 0, 0.4602, 0.5]], "relaxed_in": "r²SCAN", "starting_structure": "a calculated one from the Open Quantum Materials Database"}, "ground_state": {"method": "r²SCAN", "program": "our DFT code", "energy_above_hull_meV_per_atom": 5, "magnetic_order": "none"}, "notes_on_the_results": {"notes": ["Within 1.5 eV of the Fermi level the density of states, per eV and atom and averaged over about 0.1 eV, is highest (0.42) at +1.30 eV. Within 1.5 eV of the Fermi level it is lowest (0.14) at −0.75 eV."]}, "run_times": {"this_property": ["Our DFT code, r²SCAN single point with density of states (11 atoms, 11×11×11 k-mesh, 8,820-point k-mesh for the density of states): 52 s on 16 vCPUs (AMD EPYC)."]}}